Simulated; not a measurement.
{"series": "Gases splitting across Si–O in densified amorphous SiO₂", "what_changes": "the gas", "about": "These values are gathered from the members' own records, and the series may have further members that aren't given here. A pair of members is compared in the methods that have both. The methods disagree on it if two put it in opposite orders, each by more than any stated margin, and it's otherwise too close to tell if one is within that margin. Signs are counted likewise. A percentage is null where the mean size is within the margin. Agreement between methods doesn't show that they're right.", "quantities": [{"quantity": "the lowest top over the free gas, in eV", "methods_and_checks": ["Plane-wave PAW DFT in VASP 6.6.1, at Γ, in periodic amorphous cells with no surface, which a learned potential quenched or annealed and DFT relaxed. The learned potential PET-MAD searched the bonds, and r²SCAN+rVV10 repeated a few. The other methods are single points at its structures. A molecule H–Y splits across a bond M–X, to give M–Y and X–H. It reacts, with no second one to help it, and energies have no zero-point term. A top is a path's highest saddle, and its barrier counts from the lowest minimum found before it, inside the film. A lowest value is among the few bonds that DFT repeated, and a typical one is a mean over about three near the potential's median. Energies over the free gas include the strain of making room in a cell of fixed volume, which a surface would spare, and which can outweigh the bonds' own energies in a dense film or for a large molecule. At a metal, Y usually ends among several cations, of which M is only one and needn't be the nearest, so a film's different bonds can give much the same products. In a silicate X may have no second Si, so that the reaction there cuts no bridge between two Si. These reactions missed our thin check against measurements: the lowest energies of reaction were about 1.1 eV (530%) too low, the measured ones lay between our lowest and typical ones, and one of three orders was wrong. In small molecules all four functionals put such tops about 0.2 eV (15%) under CCSD(T)'s, so their agreement doesn't bound the error. A typical value is also unsure by about 0.2 eV (11 to 27%), from the choice of bonds. In films with a metal, a harder search moved values by up to 0.4 eV (about half their size), and a large molecule's typical ones by far more."], "members": [{"member": "H₂", "r²SCAN+rVV10": 1.73, "r²SCAN": 1.82, "rev-vdW-DF2": 1.8, "PBE0-D3(BJ)": 1.65}, {"member": "NH₃", "r²SCAN+rVV10": 0.24, "r²SCAN": 0.51, "rev-vdW-DF2": 0.41, "PBE0-D3(BJ)": 0.21}, {"member": "H₂O", "r²SCAN+rVV10": 0.01, "r²SCAN": 0.23, "rev-vdW-DF2": 0.2, "PBE0-D3(BJ)": 0.07}, {"member": "HF", "r²SCAN+rVV10": 0.24, "r²SCAN": 0.4, "rev-vdW-DF2": 0.41, "PBE0-D3(BJ)": 0.37}, {"member": "HCl", "note": "The path's stretches weren't all joined by saddles' own descents, so it may have a further hump.", "r²SCAN+rVV10": 0.62, "r²SCAN": 0.94, "rev-vdW-DF2": 0.74, "PBE0-D3(BJ)": 0.68}], "agreement": {"margin": 0.1, "all methods": {"on_each_member's_sign": {"agree": 4, "disagree": 0, "too_close_to_tell": 1}, "on_each_pair's_order": {"agree": 9, "disagree": 1}}, "r²SCAN against r²SCAN+rVV10": {"on_each_member's_sign": {"agree": 4, "disagree": 0, "too_close_to_tell": 1}, "on_each_pair's_order": {"agree": 9, "disagree": 0, "too_close_to_tell": 1}, "mean_difference": 0.212, "mean_absolute_difference_as_percent_of_the_mean_size": 37.3, "mean_absolute_difference_in_changes_between_members_as_percent_of_their_mean_size": 14.9}, "rev-vdW-DF2 against r²SCAN+rVV10": {"on_each_member's_sign": {"agree": 4, "disagree": 0, "too_close_to_tell": 1}, "on_each_pair's_order": {"agree": 9, "disagree": 0, "too_close_to_tell": 1}, "mean_difference": 0.144, "mean_absolute_difference_as_percent_of_the_mean_size": 25.4, "mean_absolute_difference_in_changes_between_members_as_percent_of_their_mean_size": 7.6}, "PBE0-D3(BJ) against r²SCAN+rVV10": {"on_each_member's_sign": {"agree": 4, "disagree": 0, "too_close_to_tell": 1}, "on_each_pair's_order": {"agree": 9, "disagree": 0, "too_close_to_tell": 1}, "mean_difference": 0.028, "mean_absolute_difference_as_percent_of_the_mean_size": 12.7, "mean_absolute_difference_in_changes_between_members_as_percent_of_their_mean_size": 13.4}}}, {"quantity": "the barrier at the bond with the lowest top, in eV", "methods_and_checks": ["Plane-wave PAW DFT in VASP 6.6.1, at Γ, in periodic amorphous cells with no surface, which a learned potential quenched or annealed and DFT relaxed. The learned potential PET-MAD searched the bonds, and r²SCAN+rVV10 repeated a few. The other methods are single points at its structures. A molecule H–Y splits across a bond M–X, to give M–Y and X–H. It reacts, with no second one to help it, and energies have no zero-point term. A top is a path's highest saddle, and its barrier counts from the lowest minimum found before it, inside the film. A lowest value is among the few bonds that DFT repeated, and a typical one is a mean over about three near the potential's median. Energies over the free gas include the strain of making room in a cell of fixed volume, which a surface would spare, and which can outweigh the bonds' own energies in a dense film or for a large molecule. At a metal, Y usually ends among several cations, of which M is only one and needn't be the nearest, so a film's different bonds can give much the same products. In a silicate X may have no second Si, so that the reaction there cuts no bridge between two Si. These reactions missed our thin check against measurements: the lowest energies of reaction were about 1.1 eV (530%) too low, the measured ones lay between our lowest and typical ones, and one of three orders was wrong. In small molecules all four functionals put such tops about 0.2 eV (15%) under CCSD(T)'s, so their agreement doesn't bound the error. A typical value is also unsure by about 0.2 eV (11 to 27%), from the choice of bonds. In films with a metal, a harder search moved values by up to 0.4 eV (about half their size), and a large molecule's typical ones by far more."], "members": [{"member": "H₂", "r²SCAN+rVV10": 1.68, "r²SCAN": 1.66, "rev-vdW-DF2": 1.71, "PBE0-D3(BJ)": 1.61}, {"member": "NH₃", "r²SCAN+rVV10": 0.87, "r²SCAN": 0.87, "rev-vdW-DF2": 0.85, "PBE0-D3(BJ)": 0.87}, {"member": "H₂O", "r²SCAN+rVV10": 0.51, "r²SCAN": 0.51, "rev-vdW-DF2": 0.49, "PBE0-D3(BJ)": 0.52}, {"member": "HF", "r²SCAN+rVV10": 0.58, "r²SCAN": 0.57, "rev-vdW-DF2": 0.61, "PBE0-D3(BJ)": 0.56}, {"member": "HCl", "note": "The path's stretches weren't all joined by saddles' own descents, so it may have a further hump.", "r²SCAN+rVV10": 0.62, "r²SCAN": 0.63, "rev-vdW-DF2": 0.61, "PBE0-D3(BJ)": 0.62}], "agreement": {"margin": 0.1, "all methods": {"on_each_member's_sign": {"agree": 5, "disagree": 0}, "on_each_pair's_order": {"agree": 7, "disagree": 0, "too_close_to_tell": 3}}, "r²SCAN against r²SCAN+rVV10": {"on_each_member's_sign": {"agree": 5, "disagree": 0}, "on_each_pair's_order": {"agree": 8, "disagree": 0, "too_close_to_tell": 2}, "mean_difference": -0.004, "mean_absolute_difference_as_percent_of_the_mean_size": 0.9, "mean_absolute_difference_in_changes_between_members_as_percent_of_their_mean_size": 2.7}, "rev-vdW-DF2 against r²SCAN+rVV10": {"on_each_member's_sign": {"agree": 5, "disagree": 0}, "on_each_pair's_order": {"agree": 8, "disagree": 0, "too_close_to_tell": 2}, "mean_difference": 0.002, "mean_absolute_difference_as_percent_of_the_mean_size": 2.6, "mean_absolute_difference_in_changes_between_members_as_percent_of_their_mean_size": 5.7}, "PBE0-D3(BJ) against r²SCAN+rVV10": {"on_each_member's_sign": {"agree": 5, "disagree": 0}, "on_each_pair's_order": {"agree": 7, "disagree": 0, "too_close_to_tell": 3}, "mean_difference": -0.016, "mean_absolute_difference_as_percent_of_the_mean_size": 2.3, "mean_absolute_difference_in_changes_between_members_as_percent_of_their_mean_size": 6.8}}}, {"quantity": "the lowest energy of reaction, in eV", "methods_and_checks": ["Plane-wave PAW DFT in VASP 6.6.1, at Γ, in periodic amorphous cells with no surface, which a learned potential quenched or annealed and DFT relaxed. The learned potential PET-MAD searched the bonds, and r²SCAN+rVV10 repeated a few. The other methods are single points at its structures. A molecule H–Y splits across a bond M–X, to give M–Y and X–H. It reacts, with no second one to help it, and energies have no zero-point term. A top is a path's highest saddle, and its barrier counts from the lowest minimum found before it, inside the film. A lowest value is among the few bonds that DFT repeated, and a typical one is a mean over about three near the potential's median. Energies over the free gas include the strain of making room in a cell of fixed volume, which a surface would spare, and which can outweigh the bonds' own energies in a dense film or for a large molecule. At a metal, Y usually ends among several cations, of which M is only one and needn't be the nearest, so a film's different bonds can give much the same products. In a silicate X may have no second Si, so that the reaction there cuts no bridge between two Si. These reactions missed our thin check against measurements: the lowest energies of reaction were about 1.1 eV (530%) too low, the measured ones lay between our lowest and typical ones, and one of three orders was wrong. In small molecules all four functionals put such tops about 0.2 eV (15%) under CCSD(T)'s, so their agreement doesn't bound the error. A typical value is also unsure by about 0.2 eV (11 to 27%), from the choice of bonds. In films with a metal, a harder search moved values by up to 0.4 eV (about half their size), and a large molecule's typical ones by far more."], "members": [{"member": "H₂", "r²SCAN+rVV10": 0.28, "r²SCAN": 0.4, "rev-vdW-DF2": 0.28, "PBE0-D3(BJ)": 0.24}, {"member": "NH₃", "r²SCAN+rVV10": -0.32, "r²SCAN": -0.05, "rev-vdW-DF2": -0.12, "PBE0-D3(BJ)": -0.38}, {"member": "H₂O", "r²SCAN+rVV10": -0.9, "r²SCAN": -0.69, "rev-vdW-DF2": -0.58, "PBE0-D3(BJ)": -0.86}, {"member": "HF", "r²SCAN+rVV10": -1.23, "r²SCAN": -1.08, "rev-vdW-DF2": -0.86, "PBE0-D3(BJ)": -1.13}, {"member": "HCl", "r²SCAN+rVV10": -0.31, "r²SCAN": 0.01, "rev-vdW-DF2": -0.04, "PBE0-D3(BJ)": -0.33}], "agreement": {"margin": 0.1, "all methods": {"on_each_member's_sign": {"agree": 3, "disagree": 0, "too_close_to_tell": 2}, "on_each_pair's_order": {"agree": 9, "disagree": 0, "too_close_to_tell": 1}}, "r²SCAN against r²SCAN+rVV10": {"on_each_member's_sign": {"agree": 3, "disagree": 0, "too_close_to_tell": 2}, "on_each_pair's_order": {"agree": 9, "disagree": 0, "too_close_to_tell": 1}, "mean_difference": 0.214, "mean_absolute_difference_as_percent_of_the_mean_size": 35.2, "mean_absolute_difference_in_changes_between_members_as_percent_of_their_mean_size": 14.4}, "rev-vdW-DF2 against r²SCAN+rVV10": {"on_each_member's_sign": {"agree": 4, "disagree": 0, "too_close_to_tell": 1}, "on_each_pair's_order": {"agree": 9, "disagree": 0, "too_close_to_tell": 1}, "mean_difference": 0.232, "mean_absolute_difference_as_percent_of_the_mean_size": 38.2, "mean_absolute_difference_in_changes_between_members_as_percent_of_their_mean_size": 23.8}, "PBE0-D3(BJ) against r²SCAN+rVV10": {"on_each_member's_sign": {"agree": 5, "disagree": 0}, "on_each_pair's_order": {"agree": 9, "disagree": 0, "too_close_to_tell": 1}, "mean_difference": 0.004, "mean_absolute_difference_as_percent_of_the_mean_size": 8.6, "mean_absolute_difference_in_changes_between_members_as_percent_of_their_mean_size": 11.1}}}, {"quantity": "a typical top over the free gas, in eV", "methods_and_checks": ["Plane-wave PAW DFT in VASP 6.6.1, at Γ, in periodic amorphous cells with no surface, which a learned potential quenched or annealed and DFT relaxed. The learned potential PET-MAD searched the bonds, and r²SCAN+rVV10 repeated a few. The other methods are single points at its structures. A molecule H–Y splits across a bond M–X, to give M–Y and X–H. It reacts, with no second one to help it, and energies have no zero-point term. A top is a path's highest saddle, and its barrier counts from the lowest minimum found before it, inside the film. A lowest value is among the few bonds that DFT repeated, and a typical one is a mean over about three near the potential's median. Energies over the free gas include the strain of making room in a cell of fixed volume, which a surface would spare, and which can outweigh the bonds' own energies in a dense film or for a large molecule. At a metal, Y usually ends among several cations, of which M is only one and needn't be the nearest, so a film's different bonds can give much the same products. In a silicate X may have no second Si, so that the reaction there cuts no bridge between two Si. These reactions missed our thin check against measurements: the lowest energies of reaction were about 1.1 eV (530%) too low, the measured ones lay between our lowest and typical ones, and one of three orders was wrong. In small molecules all four functionals put such tops about 0.2 eV (15%) under CCSD(T)'s, so their agreement doesn't bound the error. A typical value is also unsure by about 0.2 eV (11 to 27%), from the choice of bonds. In films with a metal, a harder search moved values by up to 0.4 eV (about half their size), and a large molecule's typical ones by far more."], "members": [{"member": "H₂", "note": "It's over 3 bonds. A doubt at one of them: The path's stretches weren't all joined by saddles' own descents, so it may have a further hump.", "r²SCAN+rVV10": 2.72, "r²SCAN": 2.84, "rev-vdW-DF2": 2.67, "PBE0-D3(BJ)": 2.68}, {"member": "NH₃", "note": "It's over 3 bonds. M and X stay bonded at 1 of them. A doubt at one of them: The path's own end is only 0.18 eV under its top, so the way on to the products' lowest form may pass higher. A doubt at one of them: The path's own end is only 0.15 eV under its top, so the way on to the products' lowest form may pass higher.", "r²SCAN+rVV10": 2.35, "r²SCAN": 2.64, "rev-vdW-DF2": 2.27, "PBE0-D3(BJ)": 2.44}, {"member": "H₂O", "note": "It's over 3 bonds. M and X stay bonded at 2 of them.", "r²SCAN+rVV10": 1.57, "r²SCAN": 1.81, "rev-vdW-DF2": 1.63, "PBE0-D3(BJ)": 1.71}, {"member": "HF", "note": "It's over 3 bonds. M and X stay bonded at 1 of them.", "r²SCAN+rVV10": 1.02, "r²SCAN": 1.2, "rev-vdW-DF2": 1.12, "PBE0-D3(BJ)": 1.24}, {"member": "HCl", "note": "It's over 3 bonds. M and X stay bonded at 2 of them.", "r²SCAN+rVV10": 2.33, "r²SCAN": 2.68, "rev-vdW-DF2": 2.34, "PBE0-D3(BJ)": 2.4}], "agreement": {"margin": 0.1, "all methods": {"on_each_member's_sign": {"agree": 5, "disagree": 0}, "on_each_pair's_order": {"agree": 9, "disagree": 0, "too_close_to_tell": 1}}, "r²SCAN against r²SCAN+rVV10": {"on_each_member's_sign": {"agree": 5, "disagree": 0}, "on_each_pair's_order": {"agree": 9, "disagree": 0, "too_close_to_tell": 1}, "mean_difference": 0.236, "mean_absolute_difference_as_percent_of_the_mean_size": 11.8, "mean_absolute_difference_in_changes_between_members_as_percent_of_their_mean_size": 13.6}, "rev-vdW-DF2 against r²SCAN+rVV10": {"on_each_member's_sign": {"agree": 5, "disagree": 0}, "on_each_pair's_order": {"agree": 9, "disagree": 0, "too_close_to_tell": 1}, "mean_difference": 0.008, "mean_absolute_difference_as_percent_of_the_mean_size": 3.0, "mean_absolute_difference_in_changes_between_members_as_percent_of_their_mean_size": 11.2}, "PBE0-D3(BJ) against r²SCAN+rVV10": {"on_each_member's_sign": {"agree": 5, "disagree": 0}, "on_each_pair's_order": {"agree": 9, "disagree": 0, "too_close_to_tell": 1}, "mean_difference": 0.096, "mean_absolute_difference_as_percent_of_the_mean_size": 5.6, "mean_absolute_difference_in_changes_between_members_as_percent_of_their_mean_size": 14.1}}}, {"quantity": "a typical barrier, in eV", "methods_and_checks": ["Plane-wave PAW DFT in VASP 6.6.1, at Γ, in periodic amorphous cells with no surface, which a learned potential quenched or annealed and DFT relaxed. The learned potential PET-MAD searched the bonds, and r²SCAN+rVV10 repeated a few. The other methods are single points at its structures. A molecule H–Y splits across a bond M–X, to give M–Y and X–H. It reacts, with no second one to help it, and energies have no zero-point term. A top is a path's highest saddle, and its barrier counts from the lowest minimum found before it, inside the film. A lowest value is among the few bonds that DFT repeated, and a typical one is a mean over about three near the potential's median. Energies over the free gas include the strain of making room in a cell of fixed volume, which a surface would spare, and which can outweigh the bonds' own energies in a dense film or for a large molecule. At a metal, Y usually ends among several cations, of which M is only one and needn't be the nearest, so a film's different bonds can give much the same products. In a silicate X may have no second Si, so that the reaction there cuts no bridge between two Si. These reactions missed our thin check against measurements: the lowest energies of reaction were about 1.1 eV (530%) too low, the measured ones lay between our lowest and typical ones, and one of three orders was wrong. In small molecules all four functionals put such tops about 0.2 eV (15%) under CCSD(T)'s, so their agreement doesn't bound the error. A typical value is also unsure by about 0.2 eV (11 to 27%), from the choice of bonds. In films with a metal, a harder search moved values by up to 0.4 eV (about half their size), and a large molecule's typical ones by far more."], "members": [{"member": "H₂", "note": "It's over 3 bonds. A doubt at one of them: The path's stretches weren't all joined by saddles' own descents, so it may have a further hump.", "r²SCAN+rVV10": 2.59, "r²SCAN": 2.6, "rev-vdW-DF2": 2.49, "PBE0-D3(BJ)": 2.54}, {"member": "NH₃", "note": "It's over 3 bonds. M and X stay bonded at 1 of them. A doubt at one of them: The path's own end is only 0.18 eV under its top, so the way on to the products' lowest form may pass higher. A doubt at one of them: The path's own end is only 0.15 eV under its top, so the way on to the products' lowest form may pass higher.", "r²SCAN+rVV10": 2.39, "r²SCAN": 2.4, "rev-vdW-DF2": 2.18, "PBE0-D3(BJ)": 2.46}, {"member": "H₂O", "note": "It's over 3 bonds. M and X stay bonded at 2 of them.", "r²SCAN+rVV10": 1.76, "r²SCAN": 1.77, "rev-vdW-DF2": 1.67, "PBE0-D3(BJ)": 1.79}, {"member": "HF", "note": "It's over 3 bonds. M and X stay bonded at 1 of them.", "r²SCAN+rVV10": 1.35, "r²SCAN": 1.37, "rev-vdW-DF2": 1.3, "PBE0-D3(BJ)": 1.41}, {"member": "HCl", "note": "It's over 3 bonds. M and X stay bonded at 2 of them.", "r²SCAN+rVV10": 1.21, "r²SCAN": 1.21, "rev-vdW-DF2": 1.16, "PBE0-D3(BJ)": 1.2}], "agreement": {"margin": 0.1, "all methods": {"on_each_member's_sign": {"agree": 5, "disagree": 0}, "on_each_pair's_order": {"agree": 9, "disagree": 0, "too_close_to_tell": 1}}, "r²SCAN against r²SCAN+rVV10": {"on_each_member's_sign": {"agree": 5, "disagree": 0}, "on_each_pair's_order": {"agree": 10, "disagree": 0}, "mean_difference": 0.01, "mean_absolute_difference_as_percent_of_the_mean_size": 0.5, "mean_absolute_difference_in_changes_between_members_as_percent_of_their_mean_size": 1.1}, "rev-vdW-DF2 against r²SCAN+rVV10": {"on_each_member's_sign": {"agree": 5, "disagree": 0}, "on_each_pair's_order": {"agree": 10, "disagree": 0}, "mean_difference": -0.1, "mean_absolute_difference_as_percent_of_the_mean_size": 5.4, "mean_absolute_difference_in_changes_between_members_as_percent_of_their_mean_size": 9.7}, "PBE0-D3(BJ) against r²SCAN+rVV10": {"on_each_member's_sign": {"agree": 5, "disagree": 0}, "on_each_pair's_order": {"agree": 9, "disagree": 0, "too_close_to_tell": 1}, "mean_difference": 0.02, "mean_absolute_difference_as_percent_of_the_mean_size": 2.4, "mean_absolute_difference_in_changes_between_members_as_percent_of_their_mean_size": 8.2}}}, {"quantity": "a typical energy of reaction, in eV", "methods_and_checks": ["Plane-wave PAW DFT in VASP 6.6.1, at Γ, in periodic amorphous cells with no surface, which a learned potential quenched or annealed and DFT relaxed. The learned potential PET-MAD searched the bonds, and r²SCAN+rVV10 repeated a few. The other methods are single points at its structures. A molecule H–Y splits across a bond M–X, to give M–Y and X–H. It reacts, with no second one to help it, and energies have no zero-point term. A top is a path's highest saddle, and its barrier counts from the lowest minimum found before it, inside the film. A lowest value is among the few bonds that DFT repeated, and a typical one is a mean over about three near the potential's median. Energies over the free gas include the strain of making room in a cell of fixed volume, which a surface would spare, and which can outweigh the bonds' own energies in a dense film or for a large molecule. At a metal, Y usually ends among several cations, of which M is only one and needn't be the nearest, so a film's different bonds can give much the same products. In a silicate X may have no second Si, so that the reaction there cuts no bridge between two Si. These reactions missed our thin check against measurements: the lowest energies of reaction were about 1.1 eV (530%) too low, the measured ones lay between our lowest and typical ones, and one of three orders was wrong. In small molecules all four functionals put such tops about 0.2 eV (15%) under CCSD(T)'s, so their agreement doesn't bound the error. A typical value is also unsure by about 0.2 eV (11 to 27%), from the choice of bonds. In films with a metal, a harder search moved values by up to 0.4 eV (about half their size), and a large molecule's typical ones by far more."], "members": [{"member": "H₂", "note": "It's over 3 bonds.", "r²SCAN+rVV10": 1.86, "r²SCAN": 1.98, "rev-vdW-DF2": 1.8, "PBE0-D3(BJ)": 1.78}, {"member": "NH₃", "note": "It's over 3 bonds. M and X stay bonded at 1 of them.", "r²SCAN+rVV10": 1.33, "r²SCAN": 1.62, "rev-vdW-DF2": 1.29, "PBE0-D3(BJ)": 1.37}, {"member": "H₂O", "note": "It's over 3 bonds. M and X stay bonded at 2 of them.", "r²SCAN+rVV10": 0.83, "r²SCAN": 1.06, "rev-vdW-DF2": 0.9, "PBE0-D3(BJ)": 0.94}, {"member": "HF", "note": "It's over 3 bonds. M and X stay bonded at 1 of them.", "r²SCAN+rVV10": 0.38, "r²SCAN": 0.57, "rev-vdW-DF2": 0.52, "PBE0-D3(BJ)": 0.59}, {"member": "HCl", "note": "It's over 3 bonds. M and X stay bonded at 2 of them.", "r²SCAN+rVV10": 1.85, "r²SCAN": 2.2, "rev-vdW-DF2": 1.88, "PBE0-D3(BJ)": 1.88}], "agreement": {"margin": 0.1, "all methods": {"on_each_member's_sign": {"agree": 5, "disagree": 0}, "on_each_pair's_order": {"agree": 9, "disagree": 0, "too_close_to_tell": 1}}, "r²SCAN against r²SCAN+rVV10": {"on_each_member's_sign": {"agree": 5, "disagree": 0}, "on_each_pair's_order": {"agree": 9, "disagree": 0, "too_close_to_tell": 1}, "mean_difference": 0.236, "mean_absolute_difference_as_percent_of_the_mean_size": 18.9, "mean_absolute_difference_in_changes_between_members_as_percent_of_their_mean_size": 14.1}, "rev-vdW-DF2 against r²SCAN+rVV10": {"on_each_member's_sign": {"agree": 5, "disagree": 0}, "on_each_pair's_order": {"agree": 9, "disagree": 0, "too_close_to_tell": 1}, "mean_difference": 0.028, "mean_absolute_difference_as_percent_of_the_mean_size": 5.4, "mean_absolute_difference_in_changes_between_members_as_percent_of_their_mean_size": 12.8}, "PBE0-D3(BJ) against r²SCAN+rVV10": {"on_each_member's_sign": {"agree": 5, "disagree": 0}, "on_each_pair's_order": {"agree": 9, "disagree": 0, "too_close_to_tell": 1}, "mean_difference": 0.062, "mean_absolute_difference_as_percent_of_the_mean_size": 7.5, "mean_absolute_difference_in_changes_between_members_as_percent_of_their_mean_size": 16.6}}}]}